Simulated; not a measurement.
{"subject": "A step of wet etching: the Si–Si bond of SiH₂(OH)–Si(GeH₃)₃, attacked in water by F⁻, with 3 further water molecules", "context": "The cluster is a free molecule that stands for one site of SiGe, with no lattice to hold it. The etchant is met in ammonium fluoride and buffered HF. Clusters and etchants are crossed systematically, so this needn't be a workable etch, and one step's rate isn't a film's etch rate.", "cluster_smiles": "O[SiH2:1][Si:2]([GeH3])([GeH3])[GeH3]", "etchant_smiles": "[F-:3]", "numbered_atoms": "1 is the centre, 2 leaves it, and 3 or an atom like it attacks. Protons on N, O, S and halogens are free to move, so the names are of the starting forms.", "total_charge": -1, "method": {"search": "A learned potential (OrbMol-v2), with a correction for the solvent that we fitted to DFT, searched at random for the complexes, intermediates and saddles, with protons passing directly or by way of the other molecules. It kept only paths on which the named etchant breaks the named bond, though a water may bind the centre too, and which leave the cluster's other bonds whole. So an attack by another of the molecules, on another bond or on a capping group may be faster. Most of that search ran on a quicker network that we taught to copy the potential, which then refined the lowest. All structures are closed shells, so no path by way of radicals, or of the solid's own electrons and holes, was searched.", "structures_and_vibrations": "B3LYP-D4 in PySCF, in a C-PCM continuum of water with SMD's radii (but at least 2 Å for metals), then converged the lowest candidates, followed each saddle downhill to both its ends by relaxations in short steps, and gave the vibrations, by differences of its forces. Its basis is def2-SVP on H to F, and def2-TZVP on heavier atoms without the main groups' f functions, with diffuse functions on N, chalcogens and halogens. Every structure, vibration and energy here is from DFT or beyond. ", "energies": "Final energies are single points by PySCF, in the def2-TZVPD basis with density fitting, in SMD's continuum of water at 25 °C, with SMD18's radii for Br and I and at least 2 Å for each metal. Elements past Kr have def2's scalar-relativistic core potentials, and there is no other relativity, no spin–orbit coupling and no counterpoise correction. The second continuum is C-PCM, with 1.2 times the van der Waals radii (1.32 Å for H, and at least 2.4 Å for metals) and no surface tensions. The values in a vacuum are on the same structures. There most ions with two or more negative charges don't bind their last electrons, which only the basis holds in. CCSD(T) is a composite estimate of its basis limit in a vacuum, with ωB97M-V's solvation energy added: Hartree–Fock in quadruple zeta, MP2's correlation extrapolated from triple and quadruple zeta (both by PySCF), and Psi4's DLPNO-CCSD(T) less its local MP2 in triple zeta, with its normal cut-offs, but for a tight one on pairs and looser ones on triples. The bases are jun-cc-pV(n+d)Z for H, B to F and Al to Cl, cc-pwCVnZ for the d block, and aug-cc-pwCVnZ less its highest diffuse shell for the heavier p block, with core potentials from Cu on. The d block's outer cores and the heavier p block's d shells are correlated, and other cores are frozen. On 14 small reactions of ours, the local approximation was 0.014 eV (0.6% of their mean size) from canonical CCSD(T) on average, and at most 0.04 eV (3%), and bound every complex a little too weakly.", "charges_and_bond_orders": "Charges, Wiberg's bond orders (both in intrinsic atomic orbitals) and frontier levels are ωB97M-V's in SMD. Atoms are numbered by their lines in that point's own structure, and angles are in degrees.", "free_energies": "A free energy adds to each method's energy the zero-point and thermal terms of a rigid rotor and harmonic oscillator, with Grimme's free-rotor entropy for soft modes, at 1 mol/L. Each state is the lowest arrangement that was found for it, with no symmetry number or entropy of conformers, so values are for one bond. Changes of conformer and of hydrogen bonds, the moves of protons away from an intermediate's centre or within the reactants' and products' complexes, and a metal's uptake of water are all taken to be fast.", "barriers_and_rates": "The barrier is the largest rise in free energy along the path, from the separate reactants, their complex, or any intermediate that is reached before that rise's top. B3LYP-D4, with estimated thermal terms, judges which minima off the path are so reached. But where such a minimum seemed deep enough to raise the barrier, and its way in lay within about 30 kJ/mol of that top, ωB97M-V at 25 °C settles it for all methods. Every method's barrier is along the path that is lowest by ωB97M-V, which needn't be its own lowest. Rates are Eyring's, with no tunnelling or recrossing. The continuum is that of pure water at 25 °C at every temperature, which is a rough stand-in for a hot or concentrated bath, and its own entropy is counted in the energy. Bringing molecules together costs a gas's entropy here, so a barrier from the separate reactants probably grows too fast with temperature, by roughly 15 kJ/mol in 100 K, and these rates give no reliable activation energy."}, "known_errors": "These calculations missed their check against measurements, in every method. On 31 measured rates of molecules in water, ωB97M-V's barriers are 13 kJ/mol (17%) off on average, which is over a hundredfold in rate. It orders 49 of 53 clearly different pairs of molecules' rates rightly, but its differences are about as far off as the measured ones are large. Against 19 etch rates of Si, Ge and their compounds, each taken as one site's barrier, it's 27 kJ/mol (30%) off, and orders only 16 of 21 clear pairs rightly, so it doesn't predict selectivities. Its 22 activation energies are 30 kJ/mol (51%) too low on average. No molecule tested an oxidation, fluoride's attack on Si, or any bond of Si or Ge but Si–O, and nothing tested HfO₂, ZrO₂, a low-k film or any III–V compound but AlN. For Si–Si and Si–H bonds, ωB97M-V's barriers are 4 kJ/mol (5%) off on average against five etch rates of silicon, in baths with no oxidant. In our own tests, three new searches in place of the one, with an earlier and less thorough way of following them up, moved 102 barriers by 4 kJ/mol (6%) on average, 13 of them by over 10, and by at most 26. Converging and vibrating the structures again in a triple-zeta basis on every atom moved 21 smaller cases' barriers by 1.2 kJ/mol (1.4%) on average, and by at most 4. The forces leave out the grid's response. Adding it, on a finer grid, moved 34 structures' free energies by 0.3 kJ/mol on average (0.4% of a typical barrier), and by at most 3.", "separate_reactants": {"about": "The zero of every level is the cluster alone at 1 mol/L, and the etchant together with its waters at 1 mol/L, each in the continuum.", "cluster": {"centre": "Si2", "centre's_charge": 0.9, "centre's_neighbours": [{"atoms": "Si2–Si3", "group": "Si(Ge)(Ge)(Ge), which leaves", "length_ang": 2.341, "bond_order": 0.95, "charge": -0.11}, {"atoms": "Si2–O1", "group": "OH", "length_ang": 1.671, "bond_order": 0.75, "charge": -0.91, "hydrogen_bonds_accepted": 0, "angle_from_the_leaving_atom": 112}, {"atoms": "Si2–H8", "group": "H", "length_ang": 1.484, "bond_order": 0.93, "charge": -0.15, "angle_from_the_leaving_atom": 112}, {"atoms": "Si2–H9", "group": "H", "length_ang": 1.49, "bond_order": 0.9, "charge": -0.17, "angle_from_the_leaving_atom": 110}], "highest_filled_eV": -9.312, "lowest_empty_eV": 0.725, "imaginary_modes_counted_as_real_per_cm": ["11i"]}, "etchant_with_its_waters": {"molecules": "F⁻ + 3 H₂O", "highest_filled_eV": -11.043, "imaginary_modes_counted_as_real_per_cm": ["44i"]}}, "mechanism": "associative: the centre takes a new group, and the bond breaks afterwards", "lowest_path_found": [{"point": "the reactants' complex", "molecules": "Ge₃Si₂H₁₂O + F⁻ + 3 H₂O", "free_energy_at_25_C_kJ_per_mol": {"ωB97M-V": 27.8, "PBE0-D3(BJ)": 23.5, "r²SCAN-D4": 22.3, "LC-ωPBE-D3(BJ)": 30.7, "ωB97M-V in C-PCM": 31.8}, "energy_without_thermal_terms_by_ωB97M-V_kJ_per_mol": -47.6, "centre": "Si2", "centre's_charge": 0.9, "centre's_neighbours": [{"atoms": "Si2–Si3", "group": "Si(Ge)(Ge)(Ge), which leaves", "length_ang": 2.347, "bond_order": 0.94, "charge": -0.11}, {"atoms": "Si2–O1", "group": "OH", "length_ang": 1.655, "bond_order": 0.77, "charge": -0.92, "hydrogen_bonds_accepted": 1, "angle_from_the_leaving_atom": 113}, {"atoms": "Si2–H12", "group": "H", "length_ang": 1.49, "bond_order": 0.91, "charge": -0.17, "angle_from_the_leaving_atom": 109}, {"atoms": "Si2–H13", "group": "H", "length_ang": 1.487, "bond_order": 0.92, "charge": -0.16, "angle_from_the_leaving_atom": 109}]}, {"point": "saddle 1", "what": "Between the two ends of its descents, Si2–F7 forms.", "unstable_mode_per_cm": "75i", "that_mode_mostly_changes": ["Si2–F7"], "free_energy_at_25_C_kJ_per_mol": {"ωB97M-V": 38.6, "PBE0-D3(BJ)": 46.0, "r²SCAN-D4": 37.9, "LC-ωPBE-D3(BJ)": 49.0, "ωB97M-V in C-PCM": 36.9}, "energy_without_thermal_terms_by_ωB97M-V_kJ_per_mol": -34.9, "centre": "Si2", "centre's_charge": 0.94, "centre's_neighbours": [{"atoms": "Si2–Si3", "group": "Si(Ge)(Ge)(Ge), which leaves", "length_ang": 2.348, "bond_order": 0.91, "charge": -0.08}, {"atoms": "Si2–O1", "group": "OH", "length_ang": 1.67, "bond_order": 0.75, "charge": -0.93, "hydrogen_bonds_accepted": 0, "angle_from_the_leaving_atom": 118}, {"atoms": "Si2–F7", "group": "F", "length_ang": 2.219, "bond_order": 0.17, "charge": -0.66, "hydrogen_bonds_accepted": 2, "angle_from_the_leaving_atom": 82}, {"atoms": "Si2–H12", "group": "H", "length_ang": 1.486, "bond_order": 0.88, "charge": -0.19, "angle_from_the_leaving_atom": 117}, {"atoms": "Si2–H13", "group": "H", "length_ang": 1.516, "bond_order": 0.84, "charge": -0.24, "angle_from_the_leaving_atom": 99}], "other_imaginary_modes_counted_as_real_per_cm": ["32i"]}, {"point": "intermediate 1", "what": "an adduct", "molecules": "Ge₃Si₂H₁₂OF⁻ + 3 H₂O", "free_energy_at_25_C_kJ_per_mol": {"ωB97M-V": 28.6, "PBE0-D3(BJ)": 36.9, "r²SCAN-D4": 31.9, "LC-ωPBE-D3(BJ)": 38.0, "ωB97M-V in C-PCM": 25.8}, "energy_without_thermal_terms_by_ωB97M-V_kJ_per_mol": -52.6, "centre": "Si2", "centre's_charge": 0.96, "centre's_neighbours": [{"atoms": "Si2–Si3", "group": "Si(Ge)(Ge)(Ge), which leaves", "length_ang": 2.371, "bond_order": 0.9, "charge": -0.1}, {"atoms": "Si2–O1", "group": "OH", "length_ang": 1.802, "bond_order": 0.53, "charge": -0.92, "hydrogen_bonds_accepted": 1, "angle_from_the_leaving_atom": 94}, {"atoms": "Si2–F7", "group": "F", "length_ang": 1.863, "bond_order": 0.35, "charge": -0.67, "hydrogen_bonds_accepted": 1, "angle_from_the_leaving_atom": 89}, {"atoms": "Si2–H12", "group": "H", "length_ang": 1.484, "bond_order": 0.9, "charge": -0.19, "angle_from_the_leaving_atom": 125}, {"atoms": "Si2–H13", "group": "H", "length_ang": 1.49, "bond_order": 0.9, "charge": -0.2, "angle_from_the_leaving_atom": 115}]}, {"point": "saddle 2", "what": "Between the two ends of its descents, Si2–Si3 breaks.", "unstable_mode_per_cm": "31i", "that_mode_mostly_changes": ["Si2–Si3"], "free_energy_at_25_C_kJ_per_mol": {"ωB97M-V": 26.5, "PBE0-D3(BJ)": 35.0, "r²SCAN-D4": 30.4, "LC-ωPBE-D3(BJ)": 59.1, "ωB97M-V in C-PCM": 10.5}, "energy_without_thermal_terms_by_ωB97M-V_kJ_per_mol": -48.9, "note": "By ωB97M-V, with the thermal terms, it lies under a neighbouring minimum, and so is no barrier from that side.", "centre": "Si2", "centre's_charge": 1.36, "centre's_neighbours": [{"atoms": "Si2–Si3", "group": "Si(Ge)(Ge)(Ge), which leaves", "length_ang": 3.16, "bond_order": 0.23, "charge": -0.33}, {"atoms": "Si2–O1", "group": "OH", "length_ang": 1.644, "bond_order": 0.76, "charge": -0.91, "hydrogen_bonds_accepted": 1, "angle_from_the_leaving_atom": 88}, {"atoms": "Si2–F7", "group": "F", "length_ang": 1.654, "bond_order": 0.55, "charge": -0.62, "hydrogen_bonds_accepted": 0, "angle_from_the_leaving_atom": 169}, {"atoms": "Si2–H12", "group": "H", "length_ang": 1.472, "bond_order": 0.87, "charge": -0.2, "angle_from_the_leaving_atom": 80}, {"atoms": "Si2–H13", "group": "H", "length_ang": 1.473, "bond_order": 0.86, "charge": -0.2, "angle_from_the_leaving_atom": 69}]}, {"point": "intermediate 2", "what": "an intermediate with the bond broken and a new group on the centre", "molecules": "Ge₃SiH₉⁻ + SiH₃OF + 3 H₂O", "free_energy_at_25_C_kJ_per_mol": {"ωB97M-V": 14.3, "PBE0-D3(BJ)": 24.3, "r²SCAN-D4": 18.4, "LC-ωPBE-D3(BJ)": 48.1, "ωB97M-V in C-PCM": 1.0}, "energy_without_thermal_terms_by_ωB97M-V_kJ_per_mol": -61.2, "centre": "Si2", "centre's_charge": 1.43, "centre's_neighbours": [{"atoms": "Si2–Si3", "group": "Si(Ge)(Ge)(Ge), which leaves", "length_ang": 3.832, "bond_order": 0.04, "charge": -0.38}, {"atoms": "Si2–O1", "group": "OH", "length_ang": 1.63, "bond_order": 0.81, "charge": -0.92, "hydrogen_bonds_accepted": 1, "angle_from_the_leaving_atom": 88}, {"atoms": "Si2–F7", "group": "F", "length_ang": 1.633, "bond_order": 0.6, "charge": -0.6, "hydrogen_bonds_accepted": 0, "angle_from_the_leaving_atom": 163}, {"atoms": "Si2–H12", "group": "H", "length_ang": 1.472, "bond_order": 0.89, "charge": -0.19, "angle_from_the_leaving_atom": 73}, {"atoms": "Si2–H13", "group": "H", "length_ang": 1.472, "bond_order": 0.87, "charge": -0.2, "angle_from_the_leaving_atom": 62}]}, {"point": "saddle 3", "what": "Between the two ends of its descents, H11 moves from O1 to Si3.", "unstable_mode_per_cm": "1006i", "that_mode_mostly_changes": ["O1–H11", "Si3–H11"], "free_energy_at_25_C_kJ_per_mol": {"ωB97M-V": 29.5, "PBE0-D3(BJ)": 32.6, "r²SCAN-D4": 16.4, "LC-ωPBE-D3(BJ)": 52.4, "ωB97M-V in C-PCM": 19.0}, "energy_without_thermal_terms_by_ωB97M-V_kJ_per_mol": -29.5, "centre": "Si2", "centre's_charge": 1.42, "centre's_neighbours": [{"atoms": "Si2–Si3", "group": "Si(Ge)(Ge)(Ge), which leaves", "length_ang": 4.094, "bond_order": 0, "charge": -0.21}, {"atoms": "Si2–O1", "group": "OH", "length_ang": 1.611, "bond_order": 0.87, "charge": -0.96, "hydrogen_bonds_accepted": 2, "angle_from_the_leaving_atom": 42}, {"atoms": "Si2–F7", "group": "F", "length_ang": 1.638, "bond_order": 0.59, "charge": -0.61, "hydrogen_bonds_accepted": 0, "angle_from_the_leaving_atom": 101}, {"atoms": "Si2–H12", "group": "H", "length_ang": 1.479, "bond_order": 0.88, "charge": -0.2, "angle_from_the_leaving_atom": 149}, {"atoms": "Si2–H13", "group": "H", "length_ang": 1.481, "bond_order": 0.87, "charge": -0.22, "angle_from_the_leaving_atom": 76}], "other_changing_bonds": [{"atoms": "O1–H11", "length_ang": 1.25, "bond_order": 0.38}, {"atoms": "Si3–H11", "length_ang": 1.832, "bond_order": 0.53}]}, {"point": "the products' complex", "molecules": "Ge₃SiH₁₀ + SiH₂OF⁻ + 3 H₂O", "free_energy_at_25_C_kJ_per_mol": {"ωB97M-V": -51.5, "PBE0-D3(BJ)": -30.1, "r²SCAN-D4": -48.4, "LC-ωPBE-D3(BJ)": -31.4, "ωB97M-V in C-PCM": -51.7}, "energy_without_thermal_terms_by_ωB97M-V_kJ_per_mol": -119.5, "centre": "Si2", "centre's_charge": 1.4, "centre's_neighbours": [{"atoms": "Si2–Si3", "group": "SiH(Ge)(Ge)(Ge), which leaves", "length_ang": 4.71, "bond_order": 0, "charge": 0.13}, {"atoms": "Si2–O1", "group": "O", "length_ang": 1.583, "bond_order": 1.01, "charge": -1.08, "hydrogen_bonds_accepted": 2}, {"atoms": "Si2–F7", "group": "F", "length_ang": 1.649, "bond_order": 0.56, "charge": -0.62, "hydrogen_bonds_accepted": 0}, {"atoms": "Si2–H12", "group": "H", "length_ang": 1.488, "bond_order": 0.85, "charge": -0.24}, {"atoms": "Si2–H13", "group": "H", "length_ang": 1.49, "bond_order": 0.85, "charge": -0.23}]}], "barrier": {"at_25_C_kJ_per_mol": {"ωB97M-V": 38.6, "PBE0-D3(BJ)": 46.0, "r²SCAN-D4": 37.9, "LC-ωPBE-D3(BJ)": 59.1, "ωB97M-V in C-PCM": 36.9}, "range_over_the_methods_kJ_per_mol": 22.2, "that_range_as_percent_of_ωB97M-V's_barrier": 58, "by_ωB97M-V_it_runs": "from the separate reactants to saddle 1", "its_parts_by_ωB97M-V_kJ_per_mol": {"energy_in_a_vacuum": -113.1, "the_continuum": 78.2, "zero_point_energy": 11.4, "thermal_enthalpy": -3.0, "minus_T_times_entropy": 65.1}, "the_same_rise_by_the_structures'_B3LYP-D4_kJ_per_mol": 55.5}, "rates": [{"celsius": 25, "barrier_by_ωB97M-V_kJ_per_mol": 38.6, "log10_of_the_rate_per_second_with_1_mol_per_L_of_etchant": {"ωB97M-V": 6.0, "PBE0-D3(BJ)": 4.7, "r²SCAN-D4": 6.1, "LC-ωPBE-D3(BJ)": 2.4, "ωB97M-V in C-PCM": 6.3}, "log10_of_the_dilute_rate_constant_from_the_separate_reactants_by_ωB97M-V_L_per_mol_s": 6.0}, {"celsius": 80, "barrier_by_ωB97M-V_kJ_per_mol": 50.2, "log10_of_the_rate_per_second_with_1_mol_per_L_of_etchant": {"ωB97M-V": 5.4, "PBE0-D3(BJ)": 4.4, "r²SCAN-D4": 5.5, "LC-ωPBE-D3(BJ)": 2.4, "ωB97M-V in C-PCM": 5.7}}], "net_reaction": {"about": "That bond's reaction with the neutral reagent, between separate molecules in the continuum with no explicit water, each at 1 mol/L but for water, which is pure. Against eight measured equilibria, ωB97M-V's net reactions are 28 kJ/mol (109%) too favourable for the four in which HF replaces a borate's OH, and 6 (47%) off on average for the rest. Against the NBS tables (Wagman et al., J. Phys. Chem. Ref. Data 11, Suppl. 2, 1982), ωB97M-V in SMD hydrates a lone HF 14 kJ/mol (43%) too weakly, and a water 4 kJ/mol (16%) too strongly, which by itself makes the side with HF too high.", "smiles": "F + O[SiH2][Si]([GeH3])([GeH3])[GeH3] >> O[SiH2]F + [GeH3][SiH]([GeH3])[GeH3]", "free_energy_at_25_C_kJ_per_mol": {"ωB97M-V": -137.2, "PBE0-D3(BJ)": -113.2, "r²SCAN-D4": -131.1, "LC-ωPBE-D3(BJ)": -120.0, "CCSD(T)": -132.4, "ωB97M-V in C-PCM": -139.7}, "energy_without_thermal_terms_by_ωB97M-V_kJ_per_mol": -127.7}, "starts_in_the_search": 10064, "series": ["SiH₂(OH) bound to a larger piece of Si or SiGe, in which what changes is the group that leaves", "SiH₂(OH)–Si(GeH₃)₃ with each etchant"], "structures_ang": {"the separate cluster": ["O 2.427 1.069 -1.700", "Si 0.762 0.986 -1.816", "Si -0.188 -0.009 0.078", "Ge -2.569 -0.072 -0.149", "Ge 0.663 -2.236 0.282", "Ge 0.410 1.251 2.021", "H 2.909 0.254 -1.489", "H 0.333 2.397 -1.973", "H 0.366 0.236 -3.041", "H -3.146 1.354 -0.273", "H -2.982 -0.871 -1.404", "H -3.207 -0.745 1.084", "H 2.204 -2.222 0.387", "H 0.101 -2.924 1.544", "H 0.274 -3.086 -0.947", "H 1.944 1.315 2.180", "H -0.124 2.696 1.922", "H -0.178 0.606 3.294"], "the reactants' complex": ["O -0.066 2.039 0.969", "Si 0.248 0.658 1.825", "Si -0.254 -1.296 0.625", "Ge -2.619 -1.604 0.433", "Ge 0.638 -3.179 1.802", "Ge 0.688 -1.258 -1.572", "F 1.571 2.757 -0.757", "O 3.628 1.175 -0.512", "O -2.282 2.269 -0.664", "O -0.325 3.075 -2.587", "H 0.621 2.337 0.267", "H 1.677 0.625 2.245", "H -0.595 0.704 3.049", "H -2.939 -3.026 -0.076", "H -3.316 -1.415 1.798", "H -3.250 -0.605 -0.563", "H 2.174 -3.080 1.919", "H 0.055 -3.273 3.229", "H 0.297 -4.491 1.063", "H 0.265 0.006 -2.346", "H 2.231 -1.297 -1.515", "H 0.222 -2.494 -2.373", "H 2.838 1.770 -0.626", "H 3.317 0.303 -0.797", "H -1.545 2.156 -0.018", "H -2.617 1.371 -0.812", "H 0.433 2.972 -1.959", "H -1.095 2.800 -2.047"], "saddle 1": ["O -2.171 -1.569 0.513", "Si -0.616 -1.847 -0.030", "Si 0.444 -0.156 -1.268", "Ge 1.113 -1.011 -3.403", "Ge -1.155 1.558 -1.752", "Ge 2.362 0.873 -0.287", "F -0.044 -0.525 1.659", "O 2.146 -1.191 2.920", "O -3.149 0.387 2.284", "O -0.809 1.838 2.308", "H -2.325 -0.895 1.210", "H 0.259 -2.750 0.763", "H -1.004 -2.777 -1.162", "H 2.098 -2.196 -3.262", "H 1.817 0.064 -4.263", "H -0.099 -1.526 -4.215", "H -0.560 2.635 -2.688", "H -2.398 0.970 -2.458", "H -1.650 2.281 -0.479", "H 3.117 1.735 -1.328", "H 3.364 -0.187 0.228", "H 2.003 1.793 0.898", "H 2.868 -0.977 2.311", "H 1.323 -0.941 2.421", "H -2.389 1.013 2.371", "H -3.307 0.062 3.184", "H -0.437 0.956 2.019", "H -0.802 2.383 1.506"], "intermediate 1": ["O -0.249 -1.701 1.926", "Si -0.953 -1.619 0.270", "Si 0.851 -0.355 -0.609", "Ge 2.880 -1.578 -0.246", "Ge 1.238 1.756 0.448", "Ge 0.740 0.085 -2.955", "F -1.823 -1.425 -1.366", "O -2.691 1.117 -1.289", "O -0.984 0.570 3.170", "O -2.788 1.905 1.438", "H 0.664 -2.019 1.995", "H -2.183 -1.047 0.869", "H -0.885 -3.085 0.005", "H 2.939 -2.861 -1.108", "H 3.006 -2.020 1.232", "H 4.138 -0.744 -0.582", "H 0.019 2.699 0.356", "H 2.426 2.478 -0.232", "H 1.602 1.606 1.943", "H 2.053 0.717 -3.478", "H 0.504 -1.206 -3.772", "H -0.399 1.068 -3.312", "H -2.038 1.615 -1.803", "H -2.408 0.177 -1.384", "H -0.204 1.140 3.244", "H -0.644 -0.267 2.751", "H -2.679 1.590 0.515", "H -2.132 1.405 1.973"], "saddle 2": ["O -2.501 0.435 -0.716", "Si -2.644 -0.055 0.847", "Si 0.482 0.293 1.151", "Ge 2.416 1.738 0.997", "Ge 1.487 -1.581 0.004", "Ge 0.910 -0.513 3.387", "F -4.238 -0.493 0.855", "O 0.336 0.121 -3.338", "O -0.673 2.091 -1.729", "O -1.815 -1.447 -2.635", "H -1.789 1.077 -1.000", "H -2.604 1.008 1.863", "H -1.998 -1.337 1.179", "H 3.814 1.132 1.333", "H 2.589 2.328 -0.436", "H 2.309 2.991 1.917", "H 2.716 -2.267 0.680", "H 0.487 -2.749 -0.246", "H 2.012 -1.225 -1.422", "H 0.702 0.584 4.473", "H -0.068 -1.652 3.805", "H 2.325 -1.094 3.689", "H 1.082 -0.269 -2.853", "H -0.414 -0.501 -3.165", "H -0.012 2.289 -1.047", "H -0.226 1.442 -2.332", "H -2.169 -0.824 -1.960", "H -2.515 -1.525 -3.300"], "intermediate 2": ["O -2.668 -0.236 -1.361", "Si -2.967 -0.321 0.239", "Si 0.624 0.880 0.825", "Ge 2.804 1.817 1.295", "Ge 1.460 -1.351 0.410", "Ge 0.032 0.549 3.144", "F -4.449 -0.973 0.452", "O -1.090 -2.025 -2.471", "O -0.794 1.794 -2.112", "O 0.760 -0.182 -3.279", "H -1.583 1.225 -2.002", "H -3.062 1.036 0.801", "H -2.039 -1.228 0.933", "H 3.722 1.051 2.298", "H 3.679 1.966 0.015", "H 2.726 3.261 1.877", "H 2.385 -1.988 1.495", "H 0.344 -2.417 0.194", "H 2.307 -1.423 -0.899", "H -0.108 1.898 3.912", "H -1.347 -0.147 3.346", "H 1.018 -0.289 4.016", "H -0.675 -2.520 -1.745", "H -2.107 -0.957 -1.789", "H 0.269 0.591 -2.904", "H -0.373 1.728 -1.217", "H -0.373 -1.424 -2.802", "H 1.505 -0.316 -2.671"], "saddle 3": ["O -0.460 2.016 0.579", "Si 0.382 3.386 0.485", "Si 0.684 -0.491 -0.795", "Ge 1.470 -2.048 0.861", "Ge 2.587 -0.273 -2.246", "Ge -0.809 -1.874 -2.075", "F 1.526 3.426 1.655", "O -0.821 0.442 2.791", "O -3.084 1.255 -0.022", "O -2.682 -1.125 1.490", "H 0.006 1.030 -0.031", "H -0.461 4.576 0.735", "H 1.142 3.496 -0.782", "H 0.306 -2.632 1.706", "H 2.245 -3.276 0.309", "H 2.428 -1.376 1.882", "H 3.766 0.460 -1.551", "H 3.171 -1.617 -2.760", "H 2.267 0.560 -3.515", "H -0.147 -3.123 -2.719", "H -1.480 -1.105 -3.244", "H -1.975 -2.423 -1.210", "H -1.964 -0.661 1.987", "H -0.653 1.073 2.048", "H -3.057 0.396 0.451", "H -2.194 1.631 0.152", "H 0.029 0.001 2.938", "H -2.222 -1.724 0.882"], "the products' complex": ["O -1.304 1.698 1.844", "Si -0.037 2.405 2.476", "Si 0.926 -0.595 -1.026", "Ge 2.116 -0.935 1.018", "Ge 2.486 -0.158 -2.782", "Ge -0.315 -2.570 -1.544", "F 1.100 2.751 1.332", "O -1.888 -0.860 1.832", "O -2.323 2.247 -0.520", "O -3.249 -0.419 -0.586", "H 0.010 0.567 -0.893", "H 0.706 1.565 3.454", "H -0.312 3.742 3.072", "H 3.014 0.270 1.368", "H 1.156 -1.177 2.202", "H 3.021 -2.178 0.881", "H 3.317 1.111 -2.492", "H 3.464 -1.343 -2.930", "H 1.770 0.039 -4.136", "H 0.671 -3.707 -1.895", "H -1.241 -2.356 -2.759", "H -1.173 -3.043 -0.353", "H -1.061 -1.358 1.753", "H -1.608 0.108 1.873", "H -1.573 2.288 -1.132", "H -1.905 2.083 0.382", "H -2.983 0.524 -0.672", "H -2.786 -0.700 0.235"]}, "run_times": ["search by a learned potential (OrbMol-v2) plus a model of solvation (28 atoms): 648 s on 32 vCPUs (AMD EPYC).", "convergence of saddles, with the descents to their ends, by B3LYP-D4 in C-PCM water, in PySCF, 3 runs (28 atoms): 1,001 to 1,528 s each on 16 vCPUs (AMD EPYC).", "relaxation of the lowest candidates by B3LYP-D4 in C-PCM water, in PySCF, 4 runs (28 atoms): 638 to 941 s each on 16 vCPUs (AMD EPYC, Intel Xeon).", "vibrations by B3LYP-D4 in C-PCM water, in PySCF, 7 runs (28 atoms): 688 to 945 s each on 32 vCPUs (AMD EPYC).", "search by a learned potential (OrbMol-v2) plus a model of solvation, 3 runs (10 to 18 atoms): 29 to 170 s each on 16 vCPUs (Intel Xeon).", "relaxation of the lowest candidates by B3LYP-D4 in C-PCM water, in PySCF (18 atoms): 210 s on 8 vCPUs (Intel Xeon).", "vibrations by B3LYP-D4 in C-PCM water, in PySCF, 2 runs (14 to 18 atoms): 179 to 345 s each on 16 vCPUs (AMD EPYC).", "relaxation of the lowest candidates by B3LYP-D4 in C-PCM water, in PySCF, 4 runs (2 to 14 atoms): 12 to 149 s each on 4 vCPUs (AMD EPYC, Intel Xeon).", "vibrations by B3LYP-D4 in C-PCM water, in PySCF, 3 runs (2 to 10 atoms): 7 to 75 s each on 4 vCPUs (AMD EPYC, Intel Xeon).", "search by a learned potential (OrbMol-v2) plus a model of solvation, 2 runs (2 to 6 atoms): 11 to 99 s each on 4 vCPUs (AMD EPYC).", "def2-TZVPD single points in PySCF, in four functionals in SMD water, and in ωB97M-V also in C-PCM and a vacuum, 7 runs (28 atoms): 523 to 745 s each on 8 vCPUs (AMD EPYC, Intel Xeon).", "def2-TZVPD single points in PySCF, in four functionals in SMD water, and in ωB97M-V also in C-PCM and a vacuum, 5 runs (2 to 18 atoms): 11 to 438 s each on 4 vCPUs (AMD EPYC, Intel Xeon)."]}